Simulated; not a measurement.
{"title": "Selective deposition: the packing of a layer of BuCN [pentanenitrile] on amorphous Al₂O₃ with 7.2 OH per nm²", "series": [{"series": "Selective deposition: a layer of BuCN [pentanenitrile] on each surface", "what_changes": "the surface"}, {"series": "Selective deposition: a layer of each inhibitor on amorphous Al₂O₃ with 7.2 OH per nm²", "what_changes": "the inhibitor"}], "layer": "a layer of C₅H₁₀N from BuCN, held by C–O bonds, in place of some of the face's H", "equation": "BuCN + H* → C₅H₁₀N*", "notation": "A star marks what is bound to the surface.", "method": {"slab": "The slab was cut from a glass that the learned potential PET-MAD-S 1.6 quenched from the melt, and that r²SCAN+rVV10 relaxed to zero stress. Its lower part is held, and carries three split water molecules. That potential placed the water, and annealed the slab, and r²SCAN+rVV10 then chose among several forms. For this record DFT relaxed all but the 52 held atoms of the slab's 111 (Al₃₆H₁₄O₆₁), in a periodic cell of 10.36 by 10.70 Å at 90° (1.11 nm²) that is 32.5 Å high.", "dft": "Plane-wave PAW DFT, with a cutoff of 540 eV (around which the plane waves fade out), the Γ point alone, Gaussian smearing of 0.01 eV and a dipole correction. Each gas is one molecule in a box, at the same cutoff. Structures were converged on r²SCAN+rVV10's own forces, nearly always to 0.04 eV/Å, and to 0.1 unless a doubt says otherwise, by our optimiser, in which a learned potential only chooses the next point. Each energy is then a single point with a search for lower electronic states, magnetic ones included. The values in HSE06-D3(BJ), optB88-vdW, rev-vdW-DF2 and ωB97M-V are such single points on r²SCAN+rVV10's structures, and not those methods' own minima or saddles.", "form": "Its form is the product of a first reaction on the clean face: addition of the face's O–H across its C≡N bond.", "search": "Molecules were added one at a time, from 477 starts in all, which the potential PET-MAD (PET-MAD-S 1.6, learned from r²SCAN without spin), with D3(BJ) added, relaxed and ranked. In that search each took the lowest site that was left, and the earlier ones kept theirs, though DFT may have preferred other sites at each coverage. The best were also annealed from 450 K with a second learned potential. At each listed coverage DFT took a few steps from the best few of each search, and relaxed the lowest. A lower packing may exist."}, "known_errors": ["This method's transition states missed our check against measurements: r²SCAN+rVV10 put 18 of 19, mostly of small molecules on silicon and metals, lower against the gas than experiments do, and was off by 0.38 eV on average (76% of their mean size, or 3.7 decades in a rate at 250 °C), and rev-vdW-DF2 by 0.30 eV (59%). A second check judged r²SCAN+rVV10's mean errors by pass marks that we fixed beforehand. Its measurements are mostly of small molecules, and its desorptions mostly of weakly bound ones, near 200 K. The 55 free-energy barriers to desorption from metals were 22% off, mostly too high, which passes, but is no better than guessing one value for all (rev-vdW-DF2 was 30% off, mostly too low, and misses). Without Au and Ag r²SCAN+rVV10's error is 32%, which would miss. The 31 on bare oxides and graphite were 18% off, which passes (rev-vdW-DF2 was 29% off, and misses). The 20 prefactors of desorption were 1.5 decades off, mostly too high, which only just passes, but is no better than guessing one value for all. The 16 free-energy barriers to a first reaction on metals were 26% off, mostly too low, which misses (rev-vdW-DF2 was 26% off, mostly too low, and misses). The 14 free-energy barriers to a layer's decomposition on metals were 51% off, mostly too high, which misses, and is no better than guessing one value for all (rev-vdW-DF2 was 50% off, and misses). The worst was four times too high, in a perfect layer that left its fragments no free site, and 3 more layers gave no value. The 10 chances that a precursor reacts at a collision were 4.2 decades off, too high in 8, which misses, and is no better than guessing one value for all (rev-vdW-DF2 was 4.0 decades off, too high in 8, and misses). About half of those references are our estimates from the dose that saturates a face, whereas the calculation is for its best site. The 12 chances that H₂ or CH₄ reacts at a collision with a metal were 1.6 decades off, too high in 12, which passes (rev-vdW-DF2 was 1.0 decades off, too high in 10, and passes). The 43 full layers' densities were 27% off, which misses. On metals the outcome was right for 42 of 43 molecules that react on heating, and 18 of 27 that leave whole, which misses. Another 5 of its slowest cases hadn't ended. No rate was checked for a precursor of Mo, Ru or Hf, on a native oxide, or for any precursor on a layer.", "Of 30 random early layers that were searched again, twice as hard and from another seed, 28 (nine on conductors) were compared in r²SCAN+rVV10, as the other two had since been given another form. The full layer's count changed in 10 (36%), by one molecule in seven and by two in three, so its density is rough. At the same coverage the mean energy of adding moved by 0.05 eV on average (4% of its mean size), either way. The first molecule's moved by over 0.1 eV in five, and by 0.69 eV (32%) at most.", "This is one patch of 1.1 nm² of one glass, whose sites differ from each other and from other patches'.", "Every molecule takes one form, that of the first on the clean face, and counts only if it lies about as close to the face as that. Later reactions, such as further bonds to the face or cross-links, are left out, as are the barriers to adding each molecule. The cell holds a whole number of molecules, so the density comes in steps of 0.90 per nm². A real layer has disorder and gaps that so small a cell can't show.", "Energies are electronic ones, extrapolated to no smearing, with no zero-point, thermal or entropy terms and no spin–orbit coupling. They hold for this slab and coverage, and the slab's size wasn't varied for this case.", "These are calculated steps on ideal slabs, and no forecast of whether or where a film grows, even where the methods agree. A rule that we built on such steps called 22 of 50 published cases of selective deposition rightly (44%), where always saying “no selectivity” gets 25.", "The Al₂O₃ slab isn't in its lowest form. The values here count from the slab as it was prepared, unless they say otherwise."], "doubts": ["Some of these results are doubtful; see the notes after them."], "coverages": {"about": "An energy of adding is the equation's, for each molecule that was added since the row before, and is negative where that is favourable. Heights are those of each molecule's top atom above the clean face's four highest heavy atoms. The hidden share and the widest opening (a circle's diameter) are of the molecules' van der Waals spheres, seen from straight above. The spacing is the mean distance to the nearest molecule's foot. Charges are Bader's, for each molecule's largest fragment. All but the energies are r²SCAN+rVV10's.", "in_order": [{"molecules": 0, "per_nm2": 0.0, "protons_on_the_face": {"O–H": 8}, "dipole_e_Å": -0.24, "levels_from_the_vacuum_eV": {"highest_filled": -6.72, "lowest_empty": -2.13}}, {"molecules": 1, "per_nm2": 0.9, "energy_of_adding_eV": {"r²SCAN+rVV10": -1.14, "rev-vdW-DF2": -1.03, "optB88-vdW": -1.16, "HSE06-D3(BJ)": -1.2, "ωB97M-V": -1.0}, "bonds_to_the_face": {"C–O": {"for_each_molecule": 1.0, "mean_Å": 1.33}}, "hydrogen_bonds": {"the face's O–H to its N": {"for_each_molecule": 1.0, "mean_Å": 2.23}, "its N–H to the face's O": {"for_each_molecule": 1.0, "mean_Å": 2.21}}, "heights_Å": [2.7], "spacing_Å": 10.4, "hidden_share": 0.31, "widest_opening_Å": 7.3, "charge_e": 0.54, "protons_on_the_face": {"O–H": 7}, "dipole_e_Å": -0.44, "levels_from_the_vacuum_eV": {"highest_filled": -6.56, "lowest_empty": -2.44}}, {"molecules": 2, "per_nm2": 1.8, "bonds_to_the_face": {"C–O": {"for_each_molecule": 1.0, "mean_Å": 1.32}}, "hydrogen_bonds": {"the face's O–H to its N": {"for_each_molecule": 1.0, "mean_Å": 1.94}, "its N–H to the face's O": {"for_each_molecule": 1.0, "mean_Å": 2.27}}, "heights_Å": [3.1, 5.3], "spacing_Å": 4.7, "hidden_share": 0.54, "widest_opening_Å": 5.4, "charge_e": 0.56, "protons_on_the_face": {"O–H": 6}, "dipole_e_Å": -0.27, "levels_from_the_vacuum_eV": {"highest_filled": -6.37, "lowest_empty": -2.24}}, {"molecules": 3, "per_nm2": 2.7, "bonds_to_the_face": {"C–O": {"for_each_molecule": 1.0, "mean_Å": 1.34}}, "hydrogen_bonds": {"the face's O–H to its N": {"for_each_molecule": 0.3, "mean_Å": 1.81}, "its N–H to the face's O": {"for_each_molecule": 0.3, "mean_Å": 2.28}}, "heights_Å": [3.0, 3.6, 5.9], "spacing_Å": 4.4, "hidden_share": 0.84, "widest_opening_Å": 2.3, "charge_e": 0.56, "protons_on_the_face": {"O–H": 5}, "dipole_e_Å": -0.44, "levels_from_the_vacuum_eV": {"highest_filled": -6.04, "lowest_empty": -2.5}}, {"molecules": 4, "per_nm2": 3.6, "bonds_to_the_face": {"C–O": {"for_each_molecule": 1.0, "mean_Å": 1.33}}, "hydrogen_bonds": {"the face's O–H to its N": {"for_each_molecule": 0.5, "mean_Å": 1.82}, "its N–H to the face's O": {"for_each_molecule": 0.8, "mean_Å": 1.89}}, "formulas_after_protons_moved": {"C₅H₁₀N": 3, "C₅H₁₁N": 1}, "heights_Å": [4.1, 5.3, 6.3, 6.4], "spacing_Å": 4.3, "hidden_share": 0.88, "widest_opening_Å": 1.9, "charge_e": 0.77, "protons_on_the_face": {"O–H": 3}, "dipole_e_Å": 0.09, "levels_from_the_vacuum_eV": {"highest_filled": -5.7, "lowest_empty": -1.59}}, {"molecules": 5, "per_nm2": 4.5, "is": "the full layer", "bonds_to_the_face": {"C–O": {"for_each_molecule": 1.0, "mean_Å": 1.34}}, "hydrogen_bonds": {"the face's O–H to its N": {"for_each_molecule": 0.4, "mean_Å": 1.83}, "its N–H to the face's O": {"for_each_molecule": 0.6, "mean_Å": 1.89}}, "formulas_after_protons_moved": {"C₅H₁₀N": 4, "C₅H₁₁N": 1}, "heights_Å": [4.8, 5.4, 5.9, 6.1, 6.5], "spacing_Å": 3.9, "hidden_share": 0.96, "widest_opening_Å": 1.0, "charge_e": 0.73, "protons_on_the_face": {"O–H": 2}, "dipole_e_Å": -0.11, "levels_from_the_vacuum_eV": {"highest_filled": -5.87, "lowest_empty": -1.9}}, {"molecules": 6, "per_nm2": 5.4, "is": "one more than the full layer", "bonds_to_the_face": {"C–O": {"for_each_molecule": 1.0, "mean_Å": 1.35}}, "hydrogen_bonds": {"its N–H to the face's O": {"for_each_molecule": 0.7, "mean_Å": 2.01}}, "formulas_after_protons_moved": {"C₅H₁₁N": 1, "C₅H₁₀N": 5}, "heights_Å": [5.2, 5.7, 6.4, 6.7, 7.0, 7.3], "spacing_Å": 3.4, "hidden_share": 0.98, "widest_opening_Å": 0.9, "charge_e": 0.7, "protons_on_the_face": {"O–H": 1}, "dipole_e_Å": -0.25, "levels_from_the_vacuum_eV": {"highest_filled": -6.05, "lowest_empty": -2.11}}]}, "full_layer": {"criterion": "By our own criterion the layer is full once further molecules would each gain over 0.5 eV less than the first, on average. That is the least limit that we use.", "molecules": 5, "per_nm2": 4.5, "count_by_each_method_among_the_listed_coverages": {"r²SCAN+rVV10": 5, "rev-vdW-DF2": 5, "optB88-vdW": 5, "HSE06-D3(BJ)": 5, "ωB97M-V": 5}}, "values": [{"quantity": "the energy of adding the first molecule", "eV": {"r²SCAN+rVV10": -1.14, "rev-vdW-DF2": -1.03, "optB88-vdW": -1.16, "HSE06-D3(BJ)": -1.2, "ωB97M-V": -1.0}, "agreement": "The slab's 5 methods with dispersion agree on the sign, and span 0.20 eV, or 18% of r²SCAN+rVV10's value."}, {"quantity": "the mean energy of adding a molecule, up to the full layer", "eV": {"r²SCAN+rVV10": -1.16, "rev-vdW-DF2": -1.03, "optB88-vdW": -1.18, "HSE06-D3(BJ)": -1.21, "ωB97M-V": -1.06}, "agreement": "The slab's 5 methods with dispersion agree on the sign, and span 0.18 eV, or 16% of r²SCAN+rVV10's value."}], "structure": {"about": "The full layer as r²SCAN+rVV10 relaxed it, in Å, without the hydrogens on carbon. The vacuum lies along +z.", "cell_in_the_plane": [[10.36, 0.0], [-0.07, 10.7]], "molecules": ["H 2.33 10.51 17.13; C 6.82 10.17 21.44; C 6.22 9.15 20.48; C 5.29 9.79 19.45; C 4.81 8.79 18.42; C 3.67 9.25 17.55; N 3.22 10.46 17.64", "H 13.30 2.43 17.67; C 13.60 1.69 22.25; C 12.31 1.63 21.44; C 12.55 1.95 19.96; C 11.24 2.03 19.20; C 11.29 2.41 17.76; N 12.44 2.62 17.16", "H 10.33 10.30 16.03; C 12.50 8.68 21.61; C 11.07 8.80 21.09; C 11.02 9.12 19.61; C 9.61 9.29 19.07; C 9.52 9.73 17.64; N 10.59 9.91 16.95", "H 5.14 1.96 16.43; C 6.58 4.18 22.10; C 7.43 3.78 20.90; C 6.60 3.23 19.75; C 7.48 2.78 18.60; C 6.72 2.29 17.41; N 5.46 2.29 17.34", "H 7.19 6.57 17.62; C 12.26 5.22 20.97; C 12.09 5.57 19.50; C 10.62 5.71 19.11; C 10.45 6.10 17.66; C 9.05 6.39 17.25; N 8.07 6.28 18.05"], "atoms_of_the_face_that_they_are_bonded_to": "O 8.88 6.76 15.94; O 7.55 1.82 16.37; O 8.28 9.92 17.19; O 10.17 2.56 17.17; H 2.18 3.05 16.22; O 3.21 8.34 16.73"}, "notes_on_the_results": {"doubts": ["By r²SCAN+rVV10 this form wouldn't be taken up in 100 s at 100 Pa and then stay for a second, between 100 and 300 °C, so the layer may not form.", "Its first molecule's energy is -1.14 eV in r²SCAN+rVV10, where the separate calculation of its reactions on the clean face gave -0.70, at another site or in another pose or cell."]}, "run_times": ["search for a layer's packing with the learned potential PET-MAD and D3(BJ), 7 runs (127 to 223 atoms): 585 to 1,754 s each on 32 vCPUs (AMD EPYC).", "r²SCAN+rVV10 relaxation, with the learned potential PET-MAD choosing the steps, 3 runs (111 to 171 atoms): 16 to 135 s each on 16 vCPUs (AMD EPYC).", "r²SCAN+rVV10 single point, with a search for lower electronic states, 9 runs (111 to 201 atoms): 47 to 170 s each on 16 vCPUs (AMD EPYC, Intel Xeon).", "anneals by molecular dynamics, and relaxations with a learned potential, and not DFT, 6 runs (126 to 201 atoms): 128 to 213 s each on one shared H100.", "r²SCAN+rVV10 start of a relaxation, with the learned potential PET-MAD choosing the steps, 30 runs (126 to 201 atoms): 44 to 272 s each on 16 vCPUs (AMD EPYC, Intel Xeon).", "r²SCAN+rVV10 relaxation of a molecule in the DFT code, with the learned potential PET-MAD choosing the steps (15 atoms): 35 s on 8 vCPUs (AMD EPYC).", "r²SCAN+rVV10 single point of a molecule in the DFT code, with a search for lower electronic states (15 atoms): 38 s on 8 vCPUs (AMD EPYC).", "search for a layer's weakest molecule with the learned potential PET-MAD and D3(BJ) (191 atoms): 197 s on 16 vCPUs (AMD EPYC).", "rev-vdW-DF2 single point, with a search for lower electronic states, 7 runs (111 to 201 atoms): 28 to 151 s each on 16 vCPUs (AMD EPYC, Intel Xeon).", "optB88-vdW single point, with a search for lower electronic states, 7 runs (111 to 201 atoms): 30 to 112 s each on 16 vCPUs (AMD EPYC, Intel Xeon).", "HSE06-D3(BJ) single point, with a search for lower electronic states (111 atoms): 18 s on one H200.", "ωB97M-V single point, with a search for lower electronic states (111 atoms): 29 s on one H200.", "HSE06-D3(BJ) single point, with a search for lower electronic states, 6 runs (126 to 201 atoms): 208 to 577 s each on 16 vCPUs (AMD EPYC, Intel Xeon).", "ωB97M-V single point, with a search for lower electronic states, 6 runs (126 to 201 atoms): 420 to 2,289 s each on 16 vCPUs (AMD EPYC, Intel Xeon).", "rev-vdW-DF2 single point of a molecule in the DFT code, with a search for lower electronic states (15 atoms): 35 s on 8 vCPUs (AMD EPYC).", "optB88-vdW single point of a molecule in the DFT code, with a search for lower electronic states (15 atoms): 34 s on 8 vCPUs (AMD EPYC).", "HSE06-D3(BJ) single point of a molecule in the DFT code, with a search for lower electronic states (15 atoms): 44 s on 8 vCPUs (AMD EPYC).", "ωB97M-V single point of a molecule in the DFT code, with a search for lower electronic states (15 atoms): 153 s on 8 vCPUs (AMD EPYC)."]}